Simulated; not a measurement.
{"formula": "InNb3(PO4)6", "space_group": "R3", "property": "relaxed structure and formation energy", "method": {"name": "r²SCAN", "program": "dft", "known_error": "On oxides and halides in our tests, it missed measured formation enthalpies by 0.07 eV per atom and volumes by 1% on average. Its competing phases and elements may have used any of our builds. Put on one zero, their energies agreed within 0.13 meV per atom in nine of ten, but about one magnetic run in fifty ended in another state."}, "notes": ["A learned potential took the relaxation's first steps, and DFT finished it. No distortion of lower symmetry was looked for, except any that an order of spins or orbitals brings, so the crystal may be unstable against one.", "The hull is built from a list of measured and predicted phases of these elements, in the same method. Most of those were relaxed by a learned potential and then loosely by DFT, which in a few left the potential's cell as it was.", "In our tests the cohesive energies of 22 transition metals missed by 0.4 eV per atom on average, and a compound carries its elements' errors in proportion.", "A label such as Nb1 counts that element's sites, in the structure's order.", "Our list of phases has no other structure of this formula, so none was compared.", "In a wide-gap oxide of Ti, V, Nb, Ta, Mo or W, the gap in r²SCAN is typically 0 to 15% below the measured edge of absorption, by our tests."], "values": {"formation_energy_eV_per_atom": -2.552, "energy_above_hull_meV_per_atom": 0, "cohesive_energy_eV_per_atom": 5.79, "band_gap_eV": 3.52, "gap_is_direct": false, "least_direct_gap_eV": 3.55, "density_g_per_cm3": 3.28, "volume_Å3_per_atom": 14.35, "magnetic_order": "none", "dimensions_of_bonding": 3, "is_polar": true, "nearest_neighbours_Å": {"P–O": 1.49, "Nb–O": 1.94, "In–O": 2.11}, "neighbours": {"In": "6 O (3 at 2.11 and 3 at 2.13 Å) [InO₆ octahedron]", "Nb1, Nb2 and Nb3": "6 O at 1.94 to 2.00 Å [NbO₆ octahedron, angles 88 to 94°]", "P1 and P2": "4 O at 1.49 to 1.55 Å", "O1, O2, O3, O5, O6 and O8": "1 P at 1.53 to 1.55 Å and 1 Nb at 1.94 to 2.00 Å (P–O–Nb 150 to 161°)", "O4 and O7": "1 P at 1.49 Å and 1 In at 2.11 to 2.13 Å (P–O–In 144 to 145°)"}, "lowest_mixture_of_other_formulas": [{"formula": "NbO(PO4)", "space_group": "P2_1/c", "share_of_atoms": 0.618, "formation_energy_eV_per_atom": -2.694, "structure_is_from": "the Materials Project"}, {"formula": "InP3O9", "space_group": "Cc", "share_of_atoms": 0.382, "formation_energy_eV_per_atom": -2.269, "structure_is_from": "the Materials Project"}], "energy_above_that_mixture_meV_per_atom": -21}, "structure": {"cell": {"a": 8.691, "c": 22.374}, "sites": [["In", "3a", 0, 0, 0.0006], ["Nb", "3a", 0, 0, 0.2186], ["Nb", "3a", 0, 0, 0.5009], ["Nb", "3a", 0, 0, 0.7171], ["P", "9b", 0.0019, 0.7181, 0.1087], ["P", "9b", 0.0557, 0.3835, 0.2763], ["O", "9b", 0.0058, 0.8136, 0.4545], ["O", "9b", 0.0174, 0.1902, 0.2689], ["O", "9b", 0.0531, 0.8432, 0.7647], ["O", "9b", 0.0616, 0.8389, 0.0558], ["O", "9b", 0.1588, 0.4811, 0.2199], ["O", "9b", 0.1594, 0.6874, 0.8322], ["O", "9b", 0.1704, 0.4431, 0.6143], ["O", "9b", 0.1803, 0.4631, 0.3307]], "relaxed_in": "r²SCAN", "before_relaxation": {"source": "a guess, made by putting other elements into another crystal's structure, and relaxing or resizing it with learned potentials", "space_group": "R3", "cell": {"a": 8.709, "c": 22.293}, "sites": [["In", "3a", 0, 0, 0], ["Nb", "3a", 0, 0, 0.2186], ["Nb", "3a", 0, 0, 0.5002], ["Nb", "3a", 0, 0, 0.7172], ["P", "9b", 0.0005, 0.7169, 0.1087], ["P", "9b", 0.0559, 0.3832, 0.2757], ["O", "9b", 0.0064, 0.8136, 0.4542], ["O", "9b", 0.0239, 0.192, 0.269], ["O", "9b", 0.0528, 0.8445, 0.7655], ["O", "9b", 0.0578, 0.8354, 0.0551], ["O", "9b", 0.1587, 0.4818, 0.2192], ["O", "9b", 0.159, 0.6865, 0.8322], ["O", "9b", 0.1668, 0.4464, 0.6126], ["O", "9b", 0.1776, 0.4652, 0.3308]]}}, "notes_on_the_results": {"notes": ["Through its 6 O, In shares corners with 6 P. Through its 6 O, each Nb shares corners with 6 P. Through its 4 O, each P shares corners with 1 In and 3 Nb.", "The formation energy is relative to tetragonal In, bcc Nb, black P (measured enthalpies usually start from red P or else from white P, which lies higher) and O₂ molecules.", "The relaxed crystal is itself among the listed phases, one built by analogy with a form of AlNb₃P₆O₂₄.", "No moments survive from a start with parallel spins.", "The band gap is indirect, from a point near k = (0.07, 0.13, 0.33) to the zone-boundary point k = (0, 0, 1.5). The least direct gap lies at a point near k = (0.08, 0.2, 0.42). Here k is in the reciprocal axes of the conventional cell."]}, "run_times": {"relaxation_and_ground_state": ["The learned potential PET-MAD, first guess at the structure, which DFT may not use (34 atoms): 17 s on 4 vCPUs (Intel Xeon).", "r²SCAN single point, 2 runs (34 atoms): 15 s (25 k-points, spin-polarised) and 18 s (98 k-points) on 16 vCPUs (AMD EPYC).", "r²SCAN relaxation (34 atoms, 25 k-points, 7 steps): 18 s on 16 vCPUs (AMD EPYC).", "r²SCAN single point with band energies, 3 runs (34 atoms, 25 k-points): from 17 s (bands at 22 k-points) to 30 s (bands at 44 k-points) on 16 vCPUs (AMD EPYC), summing to 65 s.", "Together these used 32 vCPU-minutes."]}}